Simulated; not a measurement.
{"formula": "ScCoCuAl", "space_group": "F-43m", "property": "relaxed structure and formation energy", "method": {"name": "r²SCAN", "program": "dft", "known_error": "On magnetic metals in our tests, it missed measured formation enthalpies by 0.08 eV per atom and volumes by 2% on average. Its competing phases and elements may have used any of our builds. Put on one zero, their energies agreed within 0.13 meV per atom in nine of ten, but about one magnetic run in fifty ended in another state."}, "notes": ["A learned potential took the relaxation's first steps, and DFT finished it. No distortion of lower symmetry was looked for, except any that an order of spins or orbitals brings, so the crystal may be unstable against one.", "The hull is built from a list of measured and predicted phases of these elements, in the same method. Most of those were relaxed by a learned potential and then loosely by DFT, which in a few left the potential's cell as it was.", "In our tests the cohesive energies of 22 transition metals missed by 0.4 eV per atom on average, and a compound carries its elements' errors in proportion.", "The states at the Fermi level are averaged over about 0.1 eV.", "Our list of phases has no other structure of this formula, so none was compared.", "r²SCAN puts the magnetic metals Cr, Fe and Co too low in energy beside many of their compounds, so one that has been made can seem unstable, most of all where that element is among its competing phases. In our tests, the formation energies of CoSb, Co₂P, Zr₂Co, HfCo₂, FeGe, FeSi and Cr₃Si lay about 0.1 to 0.2 eV per atom above measured ones, but those of Pt's alloys with Cr or Fe (CrPt₃, FePt, FePt₃ and Fe₃Pt) lay about as far below.", "r²SCAN can give a metal moments that are too large, or that the real one lacks, and can choose the wrong order."], "structure": {"cell": {"a": 6.119}, "sites": [["Sc", "4a", 0, 0, 0], ["Co", "4c", 0.25, 0.25, 0.25], ["Cu", "4d", 0.75, 0.75, 0.75], ["Al", "4b", 0.5, 0.5, 0.5]], "relaxed_in": "r²SCAN", "before_relaxation": {"source": "a calculated one from the Open Quantum Materials Database", "space_group": "F-43m", "cell": {"a": 6.083}, "sites": [["Sc", "4a", 0, 0, 0], ["Co", "4c", 0.25, 0.25, 0.25], ["Cu", "4d", 0.75, 0.75, 0.75], ["Al", "4b", 0.5, 0.5, 0.5]]}}, "values": {"formation_energy_eV_per_atom": -0.399, "energy_above_hull_meV_per_atom": 29, "cohesive_energy_eV_per_atom": 4.46, "band_gap_eV": 0.0, "states_at_fermi_level_per_eV_per_atom": 0.44, "unenhanced_sommerfeld_coefficient_mJ_per_K2_per_mol_of_atoms": 1.04, "density_g_per_cm3": 5.64, "volume_Å3_per_atom": 14.32, "magnetic_order": "antiferromagnetic", "kind_of_order_is_decided_in_this_method": true, "net_moment_μB_per_formula_unit": 0.0, "dimensions_of_bonding": 3, "is_polar": false, "nearest_neighbours_Å": {"Co–Al": 2.65, "Sc–Co": 2.65, "Sc–Cu": 2.65}, "neighbours": {"Sc": "4 Co at 2.65 Å, 4 Cu at 2.65 Å and 6 Al at 3.06 Å", "Co": "4 Al at 2.65 Å, 4 Sc at 2.65 Å and 6 Cu at 3.06 Å", "Cu": "4 Sc at 2.65 Å, 4 Al at 2.65 Å and 6 Co at 3.06 Å", "Al": "4 Co at 2.65 Å, 4 Cu at 2.65 Å and 6 Sc at 3.06 Å"}, "lowest_mixture_of_other_formulas": [{"formula": "ScCu2Al", "space_group": "Fm-3m", "share_of_atoms": 0.5, "formation_energy_eV_per_atom": -0.435, "structure_is_from": "the Materials Project"}, {"formula": "Sc2Co3Al", "space_group": "P6_3/mmc", "share_of_atoms": 0.375, "formation_energy_eV_per_atom": -0.382, "structure_is_from": "Alexandria"}, {"formula": "CoAl", "space_group": "Pm-3m", "share_of_atoms": 0.125, "formation_energy_eV_per_atom": -0.537, "structure_is_from": "the Materials Project"}], "energy_above_that_mixture_meV_per_atom": 29}, "notes_on_the_results": {"notes": ["The formation energy is relative to hcp Sc (ferromagnetic in r²SCAN, unlike the real metal; the moments lower that metal by about 40 meV per Sc atom), ferromagnetic fcc Co (lower in r²SCAN than its usual form), fcc Cu and fcc Al."]}, "run_times": {"relaxation_and_ground_state": ["The learned potential PET-OMat, first guess at the structure, which DFT may not use (4 atoms): 9 s on 4 vCPUs (AMD EPYC).", "r²SCAN single point, 7 runs: from 5 s (4 atoms, 9×9×9 k-mesh, light settings) to 22 s (8 atoms, 512 k-points, spin-polarised, light settings) on 4 vCPUs (AMD EPYC), summing to 83 s.", "r²SCAN single point, 3 runs (spin-polarised): from 15 s (16 atoms, 256 k-points, light settings) to 37 s (16 atoms, 1,024 k-points) on 16 vCPUs (AMD EPYC), summing to 76 s.", "r²SCAN relaxation (4 atoms, 9×9×9 k-mesh, spin-polarised, 5 steps): 11 s on 4 vCPUs (AMD EPYC).", "r²SCAN relaxation, 3 runs (spin-polarised): from 11 s (4 atoms, 15×15×15 k-mesh, 4 steps) to 62 s (8 atoms, 2,048 k-points, 6 steps) on 16 vCPUs (Intel Xeon), summing to 1.8 min.", "r²SCAN single point with band energies (8 atoms, 2,048 k-points, bands at 186 k-points, spin-polarised): 31 s on 16 vCPUs (AMD EPYC).", "Together these used 64 vCPU-minutes."]}}